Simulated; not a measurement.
{"formula": "Mn2FeGa", "space_group": "Fm-3m", "property": "Bader charges", "method": {"name": "r²SCAN, with Bader's analysis of the density", "program": "our DFT code", "known_error": "In our tests on over 100 crystals, our DFT code's and VASP's mean charges of an element differed by 0.01 e in the median, and by about 0.3 e at most, in perchlorates, where our DFT code's match a calculation with all the electrons."}, "notes": ["A Bader charge is not an oxidation state: in a salt it's usually smaller, and in an alloy it also counts how the atoms share the space.", "Our own script averages the atoms' charges, and gives any maximum of the density on a bond between two like atoms of a non-metal or metalloid to those atoms.", "Electrons between the atoms, as in an electride, count as an atom's unless the density has a maximum there.", "The remaining notes are on the crystal's structure and ground state.", "r²SCAN puts the magnetic metals Cr, Fe and Co too low in energy beside many of their compounds, so one that has been made can seem unstable, most of all where that element is among its competing phases.", "A non-collinear magnetic order, of which none was calculated, may be lower.", "r²SCAN can give a metal moments that are too large, or that the real one lacks, and can choose the wrong order.", "r²SCAN's large moments on Mn made several metals' volumes over 5% too large in our tests."], "caution": "The crystal's structure or ground state is in some doubt; see the notes after the results.", "values": {"mean_charges_e": {"Mn": 0.3, "Fe": -0.21, "Ga": -0.39}, "mean_basin_volumes_Å3": {"Mn": 12.2, "Fe": 13.5, "Ga": 15.0}}, "structure": {"cell": {"a": 5.959}, "sites": [["Mn", "8c", 0.25, 0.25, 0.25], ["Fe", "4a", 0, 0, 0], ["Ga", "4b", 0.5, 0.5, 0.5]], "relaxed_in": "r²SCAN", "starting_structure": "a calculated one from the Alexandria database"}, "ground_state": {"method": "r²SCAN", "program": "our DFT code", "energy_above_hull_meV_per_atom": 63, "magnetic_order": "antiferromagnetic"}, "notes_on_the_results": {"notes": ["The remaining notes are on the crystal's structure and ground state.", "In its magnetic order, a distortion strains the crystal by up to 1.0% and shifts atoms by up to 0.01 Å, which is averaged out in the structure that is given."]}, "run_times": {"this_property": ["Our DFT code, r²SCAN single point with Bader charges (8 atoms, 2,048 k-points, spin-polarised): 81 s on 16 vCPUs (AMD EPYC)."]}}